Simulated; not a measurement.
{"series": "Kinks in the B step (close-packed, with a triangular microfacet) on Ir(111)", "what_changes": "the kinks' spacing", "about": "These values are gathered from the members' own records, and the series may have further members that aren't given here. A pair of members is compared in the methods that have both. The methods disagree on it if two put it in opposite orders, each by more than any stated margin, and it's otherwise too close to tell if one is within that margin. Signs are counted likewise. A percentage is null where the mean size is within the margin. Agreement between methods doesn't show that they're right.", "quantities": [{"quantity": "the kink's energy, in meV", "methods_and_checks": ["Single points in VASP on PBEsol's structures, each stretched to the method's own bulk lattice, at 0 K and with no reconstruction. The slabs are about 12.5 Å thick, with 0.3 eV of smearing. The method missed our check against ten measured kink energies: r²SCAN+rVV10 was within about 35% on Cu, Ag and Ni, up to 53% high on Pt, and far off on Pb. It was far off on TiN too, in a comparison that isn't like for like."], "members": [{"member": "6.8 Å", "r²SCAN+rVV10": 351.0, "PBEsol": 364.0, "RPBE": 308.0, "LDA": 368.0}, {"member": "9.5 Å", "note": "A numerical check moves PBEsol's 363 meV by 89 meV, so the values may be off by about as much.", "r²SCAN+rVV10": 354.0, "PBEsol": 363.0, "RPBE": 306.0, "LDA": 367.0}, {"member": "12.2 Å", "note": "A numerical check moves PBEsol's 366 meV by 105 meV, so the values may be off by about as much.", "r²SCAN+rVV10": 357.0, "PBEsol": 366.0, "RPBE": 308.0, "LDA": 370.0}], "agreement": {"margin": 15.0, "all methods": {"on_each_member's_sign": {"agree": 3, "disagree": 0}, "on_each_pair's_order": {"agree": 0, "disagree": 0, "too_close_to_tell": 3}}, "PBEsol against r²SCAN+rVV10": {"on_each_member's_sign": {"agree": 3, "disagree": 0}, "on_each_pair's_order": {"agree": 0, "disagree": 0, "too_close_to_tell": 3}, "mean_difference": 10.3, "mean_absolute_difference_as_percent_of_the_mean_size": 2.9, "mean_absolute_difference_in_changes_between_members_as_percent_of_their_mean_size": null}, "RPBE against r²SCAN+rVV10": {"on_each_member's_sign": {"agree": 3, "disagree": 0}, "on_each_pair's_order": {"agree": 0, "disagree": 0, "too_close_to_tell": 3}, "mean_difference": -46.7, "mean_absolute_difference_as_percent_of_the_mean_size": 13.2, "mean_absolute_difference_in_changes_between_members_as_percent_of_their_mean_size": null}, "LDA against r²SCAN+rVV10": {"on_each_member's_sign": {"agree": 3, "disagree": 0}, "on_each_pair's_order": {"agree": 0, "disagree": 0, "too_close_to_tell": 3}, "mean_difference": 14.3, "mean_absolute_difference_as_percent_of_the_mean_size": 4.0, "mean_absolute_difference_in_changes_between_members_as_percent_of_their_mean_size": null}}}]}